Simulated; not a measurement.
{"formula": "Bi2O2Se", "space_group": "I4/mmm", "property": "relaxed structure and ground state", "method": {"name": "r²SCAN+rVV10", "program": "dft", "spin_orbit_shift_from": {"band gap": "r²SCAN+rVV10+SOC", "formation energy": "r²SCAN+rVV10+SOC"}, "in_general": "The crystal is relaxed with density functional theory in a plane-wave PAW code, using r²SCAN+rVV10, with spin. That is r²SCAN, a meta-GGA functional, with the nonlocal rVV10 term for dispersion forces. DFT starts from a learned potential's guess (PET-MAD or PET-OMat) where that lies near the starting structure, and from the starting structure too where the guess goes far. A few collinear magnetic orders are tried wherever a moment survives, and the relaxation keeps the starting symmetry unless such an order lowers it. All this is at 0 K, for perfectly ordered crystals, without zero-point energy, spin–orbit coupling or a Hubbard U."}, "structure": {"cell": {"a": 3.878, "c": 12.192}, "sites": [["Bi", "4e", 0, 0, 0.3532], ["O", "4d", 0, 0.5, 0.25], ["Se", "2a", 0, 0, 0]], "relaxed_in": "r²SCAN+rVV10", "starting_structure": "a calculated one from the Materials Project", "before_relaxation": {"space_group": "I4/mmm", "cell": {"a": 3.891, "c": 12.249}, "sites": [["Bi", "4e", 0, 0, 0.3527], ["O", "4d", 0, 0.5, 0.25], ["Se", "2a", 0, 0, 0]]}}, "values": {"volume_Å3_per_atom": 18.34, "density_g_per_cm3": 9.58, "formation_energy_eV_per_atom": -1.115, "cohesive_energy_eV_per_atom": 3.81, "band_gap_eV": 0.86, "least_direct_gap_eV": 1.84, "formation_energy_with_spin_orbit_eV_per_atom": -0.94, "band_gap_with_spin_orbit_eV": 0.6, "magnetic_order": "none"}, "notes_on_the_results": {"notes": ["Relaxed Bi₂O₂Se: space group I4/mmm, 5 atoms in the primitive cell, 18.34 Å³ per atom, 9.58 g/cm³", "Neighbours: Bi has 4 O at 2.31 Å and 4 Se at 3.28 Å. O has 4 Bi at 2.31 Å. Se has 8 Bi at 3.28 Å. The shortest Bi–Bi distance is 3.58 Å.", "Formation energy: −1.115 eV per atom, from rhombohedral Bi (space group R-3m), O₂ molecules and trigonal Se (space group P3_121).", "Magnetism: no moments survive from a start with parallel spins.", "Band gap (r²SCAN+rVV10): 0.86 eV, indirect, from a point near k = (0.52, 0, 0.12) to Γ. The least direct gap is 1.84 eV, at Γ. Here k is in the reciprocal axes of the conventional cell.", "Band gap in r²SCAN+rVV10, with spin–orbit coupling: 0.60 eV, against 0.86 eV without it. With it the least direct gap is 1.32 eV.", "In r²SCAN+rVV10 the coupling raises the formation energy by 0.175 eV per atom, to −0.940."]}, "run_times": {"this_calculation": ["r²SCAN+rVV10 single point, 2 runs (5 atoms): 3 s (147 k-points) and 26 s (100 k-points, spin-polarised) on 4 vCPUs.", "r²SCAN+rVV10 relaxation, 2 runs (5 atoms): 43 s (243 k-points, 6 steps) and 48 s (400 k-points, 4 steps) on 4 vCPUs (Intel Xeon).", "r²SCAN+rVV10 single point with band energies, 3 runs (5 atoms, 243 k-points): from 3 s (bands at 10 k-points) to 5 s (bands at 129 k-points) on 4 vCPUs (AMD EPYC), summing to 12 s.", "r²SCAN+rVV10+SOC single point with band energies (5 atoms, 147 k-points, bands at 10 k-points): 12 s on 4 vCPUs (AMD EPYC).", "r²SCAN+rVV10+SOC single point with band energies (5 atoms, 147 k-points, with a search for the band edges over many further k-points): 30 s on 16 vCPUs (Intel Xeon).", "Together these used 18 vCPU-minutes."]}}